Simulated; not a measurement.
{"formula": "MnGeBr4", "space_group": "C2/m", "property": "orbital make-up of the electronic states", "method": {"name": "r²SCAN+U+rVV10 (U = 1.7 eV on Mn), with Löwdin's projections of the states", "program": "our DFT code", "known_error": "In our tests on eleven compounds of Cr to Ni, VASP's U, which acts on other orbitals than our DFT code's, gave the d states 1 to 9 points more of the valence edge, in one made the lowest empty state another band's, and moved the d states' centre up by up to 0.4 eV and the anion's p down by up to 0.6 in the five where those were compared, while another choice of orbitals often changes a share by 10 to 60% of itself."}, "notes": ["Our DFT code projects the states on free atoms' orbitals, made orthogonal by Löwdin's method, and our own script averages over energy, so counts and shares are approximate.", "A shell's centre is the mean energy of the middle 80% of its filled states, over all its element's atoms, and its marks are the means around their 10% and 90% points. Its count includes its share of the bonds, so a formally empty shell has one too.", "Energies are from the valence-band top, and states are counted down to −12 eV, or −17 for Ge 4s, Ge 4p and Br 4p. A shell may have gaps between its marks, so its centre is a mean and needn't be a level. Weight in a distant band can pull a mark far out, and the centre too.", "The U lowers the filled states of the shell that it acts on and raises the empty ones, so these figures depend on its size.", "The shares of the highest filled and the lowest empty state are means over any states that are degenerate with them. Those within 0.3 eV can differ, since a flatter band nearby can outweigh that state.", "The rest of the states lies in shells that aren't named, such as most elements' outer s, or in no orbital, as between the atoms. Most metals' empty p shells aren't projected on, so their neighbours' counts and shares take in part of that weight.", "These states are calculated without spin–orbit coupling, which would split Br 4p.", "The remaining notes are on the crystal's structure and ground state.", "In our tests on five chlorides and bromides, the gap in r²SCAN with a U was up to 1.5 eV too narrow.", "r²SCAN+U+rVV10 can choose the wrong magnetic order, or give one to a crystal that really has none."], "values": {"filled_shells": {"Mn 3d": {"electrons_per_atom": 5.2, "centre_eV": -3.7, "lower_mark_eV": -4.5, "upper_mark_eV": -1.6}, "Ge 4s": {"electrons_per_atom": 2.0, "centre_eV": -6.18, "lower_mark_eV": -8.9, "upper_mark_eV": -0.3}, "Ge 4p": {"electrons_per_atom": 1.6, "centre_eV": null, "lower_mark_eV": null, "upper_mark_eV": -2.4}, "Br 4p": {"electrons_per_atom": 5.4, "centre_eV": -2.57, "lower_mark_eV": -4.4, "upper_mark_eV": -0.9}}, "shares_within_0.3_eV_of_the_valence_band_top_percent": {"Br 4p": 73, "Ge 4s": 24, "Mn 3d": 2, "the rest": 1}, "shares_within_0.3_eV_of_the_conduction_band_bottom_percent": {"Ge 4p": 71, "Br 4p": 14, "Mn 3d": 2, "the rest": 13}, "shares_of_the_highest_filled_state_percent": {"Br 4p": 74, "Ge 4s": 24, "Mn 3d": 1, "the rest": 1}, "shares_of_the_lowest_empty_state_percent": {"Ge 4p": 73, "Br 4p": 12, "the rest": 15}}, "structure": {"cell": {"a": 12.746, "b": 3.916, "c": 6.866, "beta": 100.37}, "sites": [["Mn", "2a", 0, 0, 0], ["Ge", "2d", 0, 0.5, 0.5], ["Br", "4i", 0.1256, 0, 0.3621], ["Br", "4i", 0.3783, 0, 0.117]], "relaxed_in": "r²SCAN+U+rVV10 (U = 1.7 eV on Mn)", "starting_structure": "a calculated one from the Alexandria database"}, "ground_state": {"method": "r²SCAN+U+rVV10", "program": "our DFT code", "energy_above_hull_meV_per_atom": 10, "magnetic_order": "antiferromagnetic"}, "notes_on_the_results": {"notes": ["Part of Ge 4p lies far down, among the s bands, which pull its lower mark down to −14.5 eV, and can pull its centre too, which comes out at −4.58 eV, so neither is given as a value."]}, "run_times": {"this_property": ["Our DFT code, r²SCAN+U+rVV10 single point with density of states (12 atoms, 147 k-points, 900-point k-mesh for the density of states, spin-polarised): 2.0 min on 16 vCPUs (Intel Xeon)."]}}